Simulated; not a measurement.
{"material": "amorphous Hf₆₈Y₁₇Mg₁₅ oxide", "family": "amorphous high-κ oxides", "design": {"base": "Hf", "second": "Mg", "second_percent": 15, "third": "Y", "third_percent": 17, "fourth": null, "fourth_percent": 0, "nitrogen": 0}, "nominal_atomic_percent": {"Hf": 24.59, "Mg": 5.42, "O": 63.83, "Y": 6.15}, "method": "One cell of this glass, which learned potentials quenched from the melt and DFT then relaxed. One cell's values scatter about the glass's. Springs kept the hot anions from pairing. So fast a quench leaves more disorder than a real glass has, and the composition may really crystallise or unmix. VASP then calculated the cells in r²SCAN+rVV10 at one k-point, without spin. A cell counts as relaxed if no force is over 0.15 eV/Å. A learned potential proposes how the ions follow a strain or a field, and directions in which it slides are pinned. That can leave one cell's modulus a fifth too high. The moduli are Voigt's averages, an upper bound. Neighbours are counted within 1.32 times the cation's usual distance to its three nearest anions, and their means are over the cations. The mean bond length averages each kind of bond's median. The formation energy is from the elements' crystals and molecules, whose runs had their own cutoff and k-meshes, with no correction. The electrons' responses are plain r²SCAN's. The spectrum is of independent electrons on a finer mesh, with the empty bands raised by HSE06's shift. Tauc's line is fitted where α is 30,000 to 200,000 per cm, and no gap is given where it ends well below the cells' lowest transitions. The index is at 633 nm, from ε∞ in a finite field, with that spectrum's dispersion.", "check_against_measurements": {"summary": "Against measurements on dense films and bulk glasses of oxides and oxynitrides, this method's mean error, and its root-mean-square error in a change, were: density 1% low and 5% (45 cases); Young's modulus 18% low and 21% (29 cases); index 1% high and 3% (34 cases); dielectric constant κ 3% low and 37% (76 cases); Tauc gap 13% low and 23% (31 cases, and 1 with no value). Over amorphous materials of all sorts, they were 1% high and 2% for 50 bond lengths, and 1% high and 13% for 53 coordination numbers. No formation energy or thermal conductivity was compared.", "properties": {"density": {"bar": "met", "least_change_taken_as_resolved": "12%"}, "Young's modulus": {"bar": "missed, with an error in a change of 21% (23% among films), against a bar of 11% and 64% for predicting no change", "least_change_taken_as_resolved": "26%"}, "refractive index": {"bar": "missed, with an error in a change of 4.1% among films, against a bar of 3.5% and 19% for predicting no change", "least_change_taken_as_resolved": "7%"}, "dielectric constant κ": {"bar": "missed, with an error in a change of 37% (45% among films), against a bar of 15% and 90% for predicting no change", "least_change_taken_as_resolved": "57%"}, "Tauc gap": {"bar": "missed, with an error in a change of 23%, against a bar of 9% and 39% for predicting no change", "least_change_taken_as_resolved": "26%"}, "mean bond length": {"bar": "missed, with an error in a change of 2.7% among films, against a bar of 2% and 22% for predicting no change", "least_change_taken_as_resolved": "4%"}, "mean coordination number": {"bar": "missed, with an error in a change of 13% (15% among films), against a bar of 10% and 69% for predicting no change", "least_change_taken_as_resolved": "17%"}}}, "atoms_in_the_cell": {"Hf": 24, "Mg": 5, "O": 62, "Y": 6}, "density_g_per_cm3": 8.268, "youngs_modulus_gpa": 152.124, "mean_coordination": 6.314, "mean_bond_length_angstrom": 2.143, "formation_energy_ev_per_atom": -3.691, "bulk_modulus_gpa": 130.443, "shear_modulus_gpa": 58.257, "failures": [], "structure_from_the_learned_potential": {"cubic_cell_side_angstrom": 10.633, "positions_angstrom": {"Hf": [[9.434, 9.873, 6.75], [0.185, 9.237, 0.575], [2.501, 0.798, 0.825], [8.204, 4.119, 3.342], [7.419, 7.577, 9.115], [1.649, 7.177, 9.211], [8.203, 2.418, 6.905], [2.428, 6.54, 1.618], [5.947, 2.016, 1.212], [7.59, 9.155, 1.754], [9.797, 7.979, 3.923], [3.565, 1.448, 5.202], [0.529, 0.394, 4.068], [8.095, 4.017, 10.068], [4.63, 6.772, 7.381], [2.88, 3.873, 7.342], [2.488, 6.242, 4.868], [7.558, 0.261, 9.482], [5.868, 9.878, 6.227], [9.92, 1.655, 1.033], [7.121, 6.853, 5.015], [4.594, 1.364, 8.41], [4.456, 4.909, 10.106], [2.716, 3.345, 2.675]], "Mg": [[0.553, 2.939, 5.584], [4.427, 9.092, 3.325], [1.2, 3.991, 10.581], [5.506, 4.08, 5.317], [9.671, 6.473, 0.464]], "O": [[3.931, 2.134, 1.481], [6.012, 8.297, 7.548], [9.035, 1.004, 8.16], [5.734, 6.341, 9.248], [8.404, 9.177, 8.355], [3.038, 4.551, 0.909], [6.289, 5.817, 6.466], [1.429, 4.684, 5.986], [5.233, 0.389, 4.577], [6.646, 0.3, 2.043], [8.974, 10.275, 0.495], [3.143, 7.45, 3.267], [6.554, 9.239, 10.146], [8.926, 5.493, 4.646], [2.388, 10.439, 4.7], [1.297, 2.536, 1.328], [4.01, 0.001, 6.891], [2.088, 8.321, 0.391], [10.436, 7.983, 9.793], [8.63, 5.829, 9.26], [8.766, 7.838, 5.871], [0.111, 9.36, 5.158], [7.932, 7.551, 3.121], [3.908, 5.204, 6.057], [9.984, 3.202, 10.321], [2.018, 5.15, 3.148], [9.014, 9.918, 3.247], [5.72, 1.062, 10.076], [0.617, 6.874, 4.763], [8.476, 4.964, 1.498], [3.19, 5.672, 8.586], [9.795, 3.554, 6.92], [9.962, 1.266, 5.503], [5.867, 8.401, 4.796], [10.515, 7.778, 1.991], [0.976, 5.896, 0.157], [3.469, 7.675, 5.957], [6.13, 4.149, 0.378], [0.914, 7.265, 7.42], [7.39, 3.007, 5.175], [0.637, 0.561, 10.35], [2.046, 2.05, 6.691], [9.384, 2.343, 2.883], [3.223, 0.433, 9.634], [4.154, 3.251, 9.041], [0.758, 0.094, 2.084], [3.608, 10.09, 1.711], [6.748, 2.856, 2.771], [0.549, 10.217, 7.658], [3.31, 8.236, 8.621], [4.108, 3.11, 4.09], [7.924, 7.477, 0.499], [1.653, 2.185, 4.042], [6.405, 0.66, 7.767], [4.549, 2.628, 6.644], [7.331, 3.327, 8.397], [7.729, 10.612, 5.826], [6.43, 5.343, 3.705], [5.728, 8.381, 1.929], [7.94, 1.968, 0.239], [4.23, 6.67, 0.705], [1.518, 3.566, 8.763]], "Y": [[4.369, 8.921, 0.005], [7.581, 1.035, 3.912], [2.171, 9.252, 6.662], [6.409, 6.292, 1.718], [10.171, 5.81, 6.511], [0.542, 1.649, 8.403]]}}, "structure_relaxed_by_dft": {"cubic_cell_side_angstrom": 10.6, "positions_angstrom": {"Hf": [[9.417, 9.827, 6.74], [0.187, 9.2, 0.572], [2.486, 0.8, 0.821], [8.192, 4.092, 3.343], [7.403, 7.539, 9.08], [1.654, 7.16, 9.176], [8.167, 2.356, 6.876], [2.379, 6.538, 1.62], [5.916, 2.016, 1.199], [7.558, 9.116, 1.741], [9.776, 7.937, 3.914], [3.553, 1.458, 5.17], [0.507, 0.397, 4.051], [8.073, 3.99, 10.031], [4.611, 6.771, 7.36], [2.884, 3.863, 7.313], [2.48, 6.219, 4.856], [7.536, 0.251, 9.457], [5.853, 9.868, 6.21], [9.882, 1.634, 1.027], [7.101, 6.841, 5.004], [4.579, 1.371, 8.384], [4.424, 4.912, 10.081], [2.68, 3.351, 2.667]], "Mg": [[0.545, 2.928, 5.573], [4.414, 9.058, 3.309], [1.183, 3.976, 10.553], [5.503, 4.075, 5.293], [9.645, 6.441, 0.456]], "O": [[3.903, 2.138, 1.48], [6.006, 8.281, 7.511], [9.013, 0.979, 8.152], [5.708, 6.336, 9.228], [8.373, 9.146, 8.335], [3.012, 4.547, 0.921], [6.291, 5.803, 6.466], [1.424, 4.667, 5.972], [5.239, 0.421, 4.564], [6.609, 0.294, 2.024], [8.936, 10.235, 0.496], [3.142, 7.421, 3.256], [6.551, 9.191, 10.126], [8.915, 5.488, 4.63], [2.38, 10.417, 4.672], [1.272, 2.526, 1.327], [4.003, 0.012, 6.861], [2.079, 8.324, 0.369], [10.39, 7.95, 9.758], [8.611, 5.791, 9.194], [8.742, 7.817, 5.863], [0.116, 9.33, 5.14], [7.91, 7.514, 3.104], [3.914, 5.201, 6.045], [9.955, 3.172, 10.265], [1.96, 5.148, 3.136], [8.992, 9.88, 3.234], [5.685, 1.02, 10.054], [0.624, 6.865, 4.777], [8.457, 4.923, 1.481], [3.171, 5.661, 8.559], [9.767, 3.513, 6.931], [9.935, 1.259, 5.514], [5.861, 8.396, 4.767], [10.536, 7.718, 1.997], [0.966, 5.875, 0.136], [3.47, 7.668, 5.926], [6.102, 4.134, 0.37], [0.91, 7.244, 7.39], [7.386, 3.01, 5.149], [0.622, 0.546, 10.319], [2.051, 2.048, 6.661], [9.366, 2.32, 2.894], [3.189, 0.454, 9.587], [4.158, 3.254, 9.005], [0.755, 0.086, 2.076], [3.602, 10.066, 1.707], [6.723, 2.849, 2.761], [0.556, 10.181, 7.65], [3.315, 8.215, 8.581], [4.078, 3.137, 4.078], [7.906, 7.427, 0.5], [1.633, 2.181, 4.027], [6.393, 0.675, 7.737], [4.548, 2.631, 6.612], [7.299, 3.267, 8.377], [7.722, 0.007, 5.822], [6.415, 5.322, 3.707], [5.702, 8.342, 1.916], [7.904, 1.958, 0.247], [4.182, 6.669, 0.688], [1.539, 3.553, 8.75]], "Y": [[4.367, 8.899, 10.597], [7.539, 1.025, 3.889], [2.165, 9.235, 6.631], [6.384, 6.258, 1.714], [10.119, 5.775, 6.523], [0.538, 1.66, 8.378]]}}, "run_times": ["melt and quench on the learned potential PET-MAD-S 1.6 (with VASP's single points, to correct its pressure), 6 runs (97 to 102 atoms): 7,217 to 9,539 s each on 4 vCPUs (AMD EPYC).", "r²SCAN+rVV10 relaxation in VASP, 6 runs (97 to 102 atoms): 275 to 775 s each on 16 vCPUs (AMD EPYC, Intel Xeon).", "r²SCAN response to a field in VASP, 4 runs (97 to 102 atoms): 1,020 to 1,693 s each on 16 vCPUs (AMD EPYC, Intel Xeon).", "r²SCAN+rVV10 force constants in VASP, 4 runs (97 to 102 atoms): 553 to 874 s each on 16 vCPUs (AMD EPYC, Intel Xeon).", "r²SCAN+rVV10 elastic constants in VASP, 6 runs (97 to 102 atoms): 700 to 1,607 s each on 16 vCPUs (AMD EPYC, Intel Xeon).", "HSE06 levels in VASP, 4 runs (97 to 102 atoms): 148 to 359 s each on 16 vCPUs (AMD EPYC, Intel Xeon).", "r²SCAN optical spectrum in VASP, 4 runs (97 to 102 atoms): 385 to 935 s each on 16 vCPUs (AMD EPYC, Intel Xeon)."]}